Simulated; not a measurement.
{"formula": "C15H10CdO6", "space_group": "P2/c", "property": "point defect", "of": {"defect": "Cl on O's site", "site": ["O", "2e", 0, 0.5066, 0.25]}, "method": {"name": "DD-RSH-CAM supercell at one k-point, with the atoms held where r²SCAN+rVV10 left them after a search in PBEsol, and corrected for its size", "program": "VASP 6.6.1, with our DFT code for the band gap and the permittivities, and pydefect 0.10.1 for the correction", "known_error": "Seventeen donors' levels were 0.19 eV from measured ones on average, but the six deeper than 0.1 eV were 0.4 off and the worst 1.7."}, "notes": ["The remaining notes are on the crystal's structure and ground state.", "The gap in r²SCAN+rVV10 is typically 20 to 30% too narrow, by our tests."], "caution": "Some of these results are doubtful; see the notes after them.", "structure": {"cell": {"a": 14.846, "b": 6.316, "c": 6.712, "beta": 102.76}, "sites": [["Cd", "2e", 0, 0.1551, 0.25], ["H", "4g", 0.0382, 0.3981, 0.8491], ["H", "4g", 0.1816, 0.4571, 0.1354], ["H", "4g", 0.3149, 0.1041, 0.4844], ["H", "4g", 0.3344, 0.3708, 0.7495], ["H", "4g", 0.4662, 0.0673, 0.0954], ["C", "2f", 0.5, 0.475, 0.25], ["C", "4g", 0.1487, 0.0574, 0.9842], ["C", "4g", 0.239, 0.1649, 0.0539], ["C", "4g", 0.2442, 0.3725, 0.1276], ["C", "4g", 0.3196, 0.0559, 0.0435], ["C", "4g", 0.3294, 0.4683, 0.1925], ["C", "4g", 0.4047, 0.1526, 0.1081], ["C", "4g", 0.4108, 0.3589, 0.1856], ["O", "2e", 0, 0.5066, 0.25], ["O", "2f", 0.5, 0.6692, 0.25], ["O", "4g", 0.0735, 0.1624, 0.9694], ["O", "4g", 0.147, 0.1349, 0.435]], "relaxed_in": "r²SCAN+rVV10", "starting_structure": "a measured one from the Crystallography Open Database"}, "values": {"stable_charges": null, "transition_levels": null}, "ground_state": {"method": "r²SCAN+rVV10", "program": "our DFT code", "energy_above_hull_meV_per_atom": 177, "magnetic_order": "none"}, "notes_on_the_results": {"notes": ["Charges from +1 to −1 were calculated, in a supercell of 128 atoms whose images lie 9.2 Å apart. There, at one mean-value k-point, away from Γ, VASP relaxed eleven defect structures with PBEsol, and then, with r²SCAN+rVV10, the best at each charge that the defect held. A relaxation stops, often at its first step in the second functional, once it is predicted to gain under 4 meV more in the first or 8 meV in the second, and that gain is counted. One that runs out of steps may have up to 50 meV left. The size correction (after Kumagai and Oba) uses a static permittivity of 4.4 to 6.8 by axis. Of three sites it is on the one that is lowest at a charge of +1, by 0.53 and 0.95 eV in PBEsol. Its other charges were started only there, and on another site its levels may differ. Of the four sites that O has, only three were calculated.", "VASP then ran DD-RSH-CAM on two of the defect's structures and on the perfect cell, with the atoms held. Those are the states that were stable in r²SCAN or might become so, and the hybrid hasn't tested any other charge. The valence-band top is the perfect cell's highest level, moved by r²SCAN's step from its k-point to the true top, and the gap of 4.6 eV is DD-RSH-CAM's by our DFT code. DD-RSH-CAM's share of exact exchange falls from 100% at short range to 32% at long range, which is the inverse of the crystal's electronic permittivity, and is half way between at 0.4 Å.", "Its levels in DD-RSH-CAM aren't settled, since at a charge of 0 a carrier has a wide orbital, which in so small a cell gains up to 0.5 eV too much by exchange with itself.", "Counting from the valence-band top, the study from r²SCAN+rVV10's energies, in HSE06's gap of 3.3 eV, has (+1/0) not settled.", "These further numbers aren't settled. By DD-RSH-CAM's own states, at +1 and 0, (+1/0) lies 0.19 eV below the conduction-band bottom. The energy of an electron in a wide orbital depends on the cell. At its one k-point, the perfect crystal's lowest empty level lies 0.23 eV above the conduction-band bottom, and the electron gains up to 0.52 eV by exchange with itself.", "The remaining notes are on the crystal's structure and ground state.", "Its volume ends 7% smaller and its cell's c ends 6% shorter than in the measured structure from which it began. The calculation leaves out thermal and zero-point expansion."]}, "run_times": {"this_property": ["Our DFT code, r²SCAN DFPT permittivity and Born charges with their ground state (64 atoms, 32 k-points, further k-points of its own for the field's response): 35 s on 16 vCPUs (Intel Xeon).", "Our DFT code, RPA@r²SCAN dielectric matrix at one q-point with its ground state (64 atoms, 2 k-points, 2,561 empty bands, 100 eV screening cutoff): 5.0 min on 16 vCPUs (Intel Xeon).", "Our DFT code, DD-RSH-CAM single point (64 atoms, 18 k-points): 2.3 min on 32 vCPUs (Intel Xeon).", "Our DFT code, DD-RSH-CAM's screened stand-in single point with band energies (64 atoms, 18 k-points, bands at 2 k-points): 5.6 min on 32 vCPUs (Intel Xeon).", "Our DFT code, r²SCAN single point, 2 runs (64 atoms): 11 s (18 k-points) and 22 s (72 k-points) on 16 vCPUs (AMD EPYC).", "Our DFT code, r²SCAN single point with band energies, 3 runs (64 atoms): from 14 s (18 k-points, bands at 22 k-points) to 28 s (18 k-points, bands at 56 k-points) on 16 vCPUs, summing to 63 s.", "Our DFT code, HSE06 single point with band energies (64 atoms, 18 k-points, bands at 2 k-points): 3.5 min on 32 vCPUs (Intel Xeon).", "Our DFT code, r²SCAN DFPT Γ-point phonons, permittivity and Born charges with their ground state (64 atoms, 32 k-points, further k-points of its own for the field's response): 5.3 min on 16 vCPUs (Intel Xeon).", "pydefect, finite-size charge corrections, 20 runs: 2 to 9 s each on 4 vCPUs (AMD EPYC), summing to 72 s.", "Its runs, timed or not, include those on the perfect crystal, and the semilocal search for the defect's structures."]}}